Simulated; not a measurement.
{"material": "amorphous Si₀.₇Hf₀.₃O₂ on Ga₂AsP", "family": "amorphous insulators on silicon, germanium and other cubic channels", "design": {"channel": "Ga2AsP", "host": "Si", "guest": "Hf", "share": 0.3, "nitrogen": 0}, "what": "one cell of amorphous Si₀.₇Hf₀.₃O₂", "formula": "Hf11O74Si26", "method": "Quenched from the melt with the learned potential PET-MAD, which also gave the vibrations, and relaxed with its cell in r²SCAN (our DFT code). The gap with vibrations is from one snapshot, so its difference from the gap at rest is noisy. A gap is at Γ. It passes over one filled level for every 20 anions, and up to as many empty ones that are spread over fewer than ten atoms. The optical permittivity is from r²SCAN in VASP.", "check_against_measurements": {"summary": "This method failed its check, against internal photoemission from one group on 12 channels and photoemission from seven groups on silicon. Between channels, a change in the insulator's conduction edge over the channel's valence edge was 0.68 eV off (root mean square), where 0.5 was allowed and predicting no change gives 0.70. A change of insulator was 0.69 eV off for electrons, against 0.64, and 0.87 for holes, against 0.92. Without silica, both were about twice as far off as predicting no change. Against internal photoemission, the conduction edges of insulators other than silica lay 0.5 eV too low on silicon, on average, and 0.5 eV too high on germanium. Barriers for holes were 0.7 eV too high on average, and Al₂O₃'s and HfO₂'s on silicon 0.9 to 2.3 eV too high. Nine of the alloy channels weren't compared, SiGe among them. The channel's gap, which the barrier for electrons subtracts, is unchecked, as are the density, the permittivity and the bonds.", "properties": {}}, "caveats": ["By our own rule, a cell is partly crystallised if its cations' strongest Bragg peak is over half a perfect crystal's. Glassy ones have 0.15 to 0.4 of it, and some lie between.", "The hybrid's gaps of these glasses can miss those of real films by about 2 eV either way. Silica's is 9.9 eV against a measured 8.9 (Afanas'ev and Stesmans, 2000)."], "quench_ps": 13.8, "partly_crystallised": false, "density_g_cm3": 3.949, "optical_permittivity_zz": 2.563, "gap_ev": {"r2scan": 5.24, "hse06": 6.398, "dielectric_dependent_pbe0": 8.569, "dielectric_dependent_pbe0_with_vibrations": 8.369}, "cations": {"Hf": {"anions_around": 5.273, "median_bond_angstrom": 1.991}, "Si": {"anions_around": 4.038, "median_bond_angstrom": 1.62}}, "largest_force_left_ev_angstrom": 0.042, "structure_from_learned_potential": {"lattice_angstrom": [[12.01, 0.0, 0.0], [0.0, 12.01, 0.0], [0.0, 0.0, 12.01]], "sites_fractional": [["Hf", 0.8997, 0.3608, 0.9191], ["O", 0.6613, 0.8299, 0.284], ["O", 0.7048, 0.1964, 0.8475], ["Si", 0.9679, 0.5283, 0.2], ["Si", 0.0435, 0.2799, 0.2207], ["Si", 0.1268, 0.6977, 0.1233], ["Si", 0.0764, 0.0719, 0.1073], ["O", 0.456, 0.5191, 0.5919], ["O", 0.0443, 0.7531, 0.4598], ["O", 0.1142, 0.0134, 0.9933], ["O", 0.1094, 0.2022, 0.1277], ["O", 0.921, 0.3339, 0.7604], ["Si", 0.844, 0.8437, 0.8467], ["O", 0.8451, 0.8524, 0.7081], ["Si", 0.738, 0.6031, 0.8634], ["O", 0.7089, 0.5865, 0.7306], ["O", 0.4414, 0.5639, 0.0494], ["O", 0.122, 0.689, 0.6801], ["O", 0.779, 0.0082, 0.316], ["O", 0.8381, 0.5099, 0.1723], ["Si", 0.1634, 0.0038, 0.664], ["O", 0.9353, 0.8161, 0.2849], ["O", 0.341, 0.6276, 0.3642], ["O", 0.9676, 0.2782, 0.5554], ["O", 0.4212, 0.8743, 0.9145], ["O", 0.7451, 0.1173, 0.0887], ["Si", 0.8702, 0.3238, 0.6371], ["O", 0.2462, 0.6495, 0.0861], ["Hf", 0.3249, 0.8377, 0.7892], ["O", 0.0416, 0.4303, 0.9522], ["Si", 0.3715, 0.5005, 0.332], ["O", 0.3279, 0.0971, 0.3269], ["O", 0.5635, 0.26, 0.6889], ["O", 0.5224, 0.0539, 0.9779], ["Si", 0.4451, 0.2155, 0.6458], ["Si", 0.5745, 0.7893, 0.1907], ["O", 0.6934, 0.3745, 0.2703], ["Hf", 0.0009, 0.7709, 0.6137], ["Hf", 0.9316, 0.9777, 0.2826], ["O", 0.1217, 1.0, 0.2163], ["O", 0.7492, 0.9328, 0.8825], ["O", 0.499, 0.2596, 0.2478], ["O", 0.2577, 0.4449, 0.0087], ["Hf", 0.2275, 0.2145, 0.7336], ["O", 0.0364, 0.4117, 0.198], ["O", 0.186, 0.552, 0.8347], ["Si", 0.8568, 0.1928, 0.0981], ["Hf", 0.6904, 0.9037, 0.6514], ["O", 0.4797, 0.748, 0.4717], ["O", 0.1009, 0.2597, 0.3397], ["O", 0.1512, 0.0776, 0.778], ["Hf", 0.0607, 0.1769, 0.4716], ["Hf", 0.2829, 0.9649, 0.2559], ["O", 0.454, 0.7728, 0.2483], ["Si", 0.7394, 0.4198, 0.1531], ["O", 0.4433, 0.1358, 0.5415], ["O", 0.5036, 0.475, 0.3205], ["Si", 0.0888, 0.8878, 0.9475], ["O", 0.1325, 0.7333, 0.254], ["O", 0.6871, 0.6107, 0.5266], ["O", 0.3593, 0.9618, 0.1108], ["O", 0.1825, 0.8472, 0.8618], ["Si", 0.3939, 0.7512, 0.3683], ["Si", 0.6735, 0.9398, 0.3628], ["O", 0.6349, 0.4666, 0.084], ["O", 0.2411, 0.5072, 0.6266], ["O", 0.566, 0.2909, 0.4379], ["O", 0.28, 0.9363, 0.6664], ["O", 0.1936, 0.3324, 0.8341], ["Si", 0.5677, 0.3526, 0.3185], ["Si", 0.4605, 0.943, 0.024], ["O", 0.5767, 0.7939, 0.6854], ["O", 0.0274, 0.6079, 0.1083], ["O", 0.9666, 0.8763, 0.891], ["O", 0.8055, 0.4976, 0.9076], ["O", 0.7745, 0.2285, 0.6379], ["Si", 0.0208, 0.7231, 0.3325], ["O", 0.0946, 0.8075, 0.0546], ["Hf", 0.6799, 0.0697, 0.9494], ["Hf", 0.5453, 0.6588, 0.5894], ["O", 0.9268, 0.2057, 0.9828], ["Si", 0.5748, 0.5806, 0.0489], ["O", 0.5636, 0.0149, 0.3548], ["Si", 0.2211, 0.6063, 0.717], ["O", 0.9765, 0.5953, 0.3177], ["O", 0.1762, 0.122, 0.582], ["O", 0.3127, 0.4776, 0.2131], ["O", 0.9914, 0.0455, 0.4176], ["Si", 0.3468, 0.4468, 0.5673], ["O", 0.059, 0.9294, 0.6312], ["O", 0.8102, 0.718, 0.8798], ["Si", 0.1676, 0.4409, 0.9091], ["O", 0.7005, 0.903, 0.4914], ["O", 0.8882, 0.6497, 0.6144], ["O", 0.6145, 0.6731, 0.1382], ["O", 0.3509, 0.3203, 0.6248], ["O", 0.618, 0.6163, 0.9257], ["O", 0.7961, 0.3246, 0.0733], ["O", 0.9153, 0.2311, 0.219], ["Hf", 0.478, 0.1524, 0.3782], ["O", 0.8184, 0.4412, 0.5962], ["O", 0.9424, 0.0509, 0.1269], ["Si", 0.6739, 0.1872, 0.7156], ["O", 0.5612, 0.8777, 0.0895], ["O", 0.3775, 0.1609, 0.751], ["O", 0.6496, 0.0553, 0.6943], ["Si", 0.7821, 0.5696, 0.6137], ["O", 0.3227, 0.4261, 0.4354], ["O", 0.3337, 0.6829, 0.7319], ["Si", 0.3167, 0.5332, 0.0901], ["O", 0.3044, 0.8509, 0.3728]]}, "structure_after_r2scan": {"lattice_angstrom": [[11.457, 0.141, 0.359], [0.141, 11.675, -0.014], [0.359, -0.014, 12.202]], "sites_fractional": [["Hf", 0.886, 0.3409, 0.9011], ["O", 0.6556, 0.8261, 0.285], ["O", 0.7268, 0.2292, 0.8401], ["Si", 0.9572, 0.5354, 0.2007], ["Si", 0.0452, 0.2783, 0.2096], ["Si", 0.1194, 0.7068, 0.1164], ["Si", 0.0847, 0.0642, 0.0943], ["O", 0.4593, 0.5084, 0.5695], ["O", 0.0567, 0.7395, 0.4599], ["O", 0.1263, 0.0101, 0.9781], ["O", 0.1062, 0.2019, 0.1053], ["O", 0.9484, 0.3257, 0.7464], ["Si", 0.8504, 0.8453, 0.8407], ["O", 0.8345, 0.858, 0.7056], ["Si", 0.7337, 0.6035, 0.8626], ["O", 0.6964, 0.5886, 0.7355], ["O", 0.433, 0.5384, 0.0465], ["O", 0.1337, 0.6884, 0.6852], ["O", 0.7659, 0.0203, 0.3271], ["O", 0.8209, 0.5238, 0.1816], ["Si", 0.1791, 0.9968, 0.6572], ["O", 0.9309, 0.8347, 0.3105], ["O", 0.3211, 0.6337, 0.3681], ["O", 0.0077, 0.2834, 0.5392], ["O", 0.4325, 0.8913, 0.9189], ["O", 0.7305, 0.1198, 0.1069], ["Si", 0.8999, 0.3211, 0.6246], ["O", 0.2461, 0.6545, 0.0786], ["Hf", 0.3676, 0.8366, 0.7835], ["O", 0.0253, 0.4158, 0.9462], ["Si", 0.3493, 0.5025, 0.3323], ["O", 0.2899, 0.1038, 0.3603], ["O", 0.5769, 0.2692, 0.6835], ["O", 0.5432, 0.0685, 0.9782], ["Si", 0.4622, 0.2065, 0.6457], ["Si", 0.5614, 0.7955, 0.1964], ["O", 0.6872, 0.3636, 0.2705], ["Hf", 0.0115, 0.767, 0.6126], ["Hf", 0.9302, 0.999, 0.2885], ["O", 0.1292, 0.0001, 0.2055], ["O", 0.7666, 0.9402, 0.9016], ["O", 0.4848, 0.2497, 0.2569], ["O", 0.2334, 0.4362, 0.0234], ["Hf", 0.2291, 0.2101, 0.7334], ["O", 0.0224, 0.412, 0.1908], ["O", 0.1909, 0.5527, 0.8463], ["Si", 0.856, 0.1802, 0.1037], ["Hf", 0.6777, 0.9107, 0.6497], ["O", 0.4613, 0.7493, 0.4785], ["O", 0.119, 0.2651, 0.3146], ["O", 0.1507, 0.0681, 0.7721], ["Hf", 0.112, 0.1759, 0.4494], ["Hf", 0.2868, 0.966, 0.2652], ["O", 0.4302, 0.8055, 0.2619], ["Si", 0.7387, 0.4179, 0.1575], ["O", 0.4797, 0.1128, 0.5515], ["O", 0.4877, 0.4756, 0.3103], ["Si", 0.1024, 0.8817, 0.9301], ["O", 0.1287, 0.7454, 0.2438], ["O", 0.682, 0.6193, 0.538], ["O", 0.3667, 0.9889, 0.1186], ["O", 0.2121, 0.8299, 0.8592], ["Si", 0.3704, 0.7603, 0.3828], ["Si", 0.6587, 0.9395, 0.3636], ["O", 0.6346, 0.459, 0.0843], ["O", 0.2421, 0.4931, 0.6407], ["O", 0.5408, 0.2974, 0.4413], ["O", 0.3022, 0.9268, 0.6658], ["O", 0.2075, 0.3282, 0.8404], ["Si", 0.5531, 0.3492, 0.3186], ["Si", 0.4719, 0.9597, 0.0259], ["O", 0.5451, 0.8111, 0.6947], ["O", 0.0192, 0.6137, 0.1064], ["O", 0.9863, 0.8677, 0.8603], ["O", 0.797, 0.4868, 0.8954], ["O", 0.8017, 0.221, 0.6272], ["Si", 0.02, 0.7297, 0.3366], ["O", 0.081, 0.8125, 0.0437], ["Hf", 0.7088, 0.093, 0.95], ["Hf", 0.5228, 0.6597, 0.597], ["O", 0.895, 0.1754, 0.969], ["Si", 0.5655, 0.575, 0.056], ["O", 0.5357, 0.0071, 0.3473], ["Si", 0.2313, 0.6009, 0.7263], ["O", 0.9695, 0.6024, 0.3161], ["O", 0.2012, 0.1167, 0.5812], ["O", 0.2857, 0.4825, 0.2198], ["O", 0.0102, 0.0587, 0.4123], ["Si", 0.3451, 0.4348, 0.5611], ["O", 0.0719, 0.9264, 0.6197], ["O", 0.8152, 0.7155, 0.8724], ["Si", 0.1608, 0.4353, 0.9145], ["O", 0.678, 0.9065, 0.4924], ["O", 0.8898, 0.6499, 0.6204], ["O", 0.5804, 0.6659, 0.1538], ["O", 0.3562, 0.3033, 0.6112], ["O", 0.6145, 0.626, 0.9392], ["O", 0.815, 0.3248, 0.0813], ["O", 0.9166, 0.2144, 0.224], ["Hf", 0.4571, 0.1513, 0.3917], ["O", 0.8269, 0.4391, 0.5985], ["O", 0.9429, 0.0424, 0.1199], ["Si", 0.6941, 0.1993, 0.7146], ["O", 0.564, 0.8796, 0.0927], ["O", 0.3874, 0.1557, 0.7516], ["O", 0.6646, 0.0626, 0.7161], ["Si", 0.7794, 0.5701, 0.6186], ["O", 0.3023, 0.4225, 0.4362], ["O", 0.3589, 0.6682, 0.7246], ["Si", 0.3007, 0.5262, 0.0935], ["O", 0.2729, 0.861, 0.3952]]}, "run_times": ["r²SCAN and HSE06 on the channel's crystal in our DFT code (8 atoms): 49 s on 16 vCPUs (AMD EPYC).", "melt, quench and vibrations of the glass with PET-MAD, 6 runs (111 atoms): 2,100 to 2,562 s each on 4 vCPUs (AMD EPYC).", "r²SCAN relaxation of the glass in our DFT code, 6 runs (111 atoms): 136 to 384 s each on 16 vCPUs (AMD EPYC, Intel Xeon).", "levels of the glass in our DFT code, once with HSE06 and twice with dielectric-dependent PBE0, 6 runs (111 atoms): 381 to 595 s each on 16 vCPUs (AMD EPYC, Intel Xeon).", "melt and quench of the insulator on the channel with PET-MAD, 10 runs (232 atoms): 593 to 1,825 s each on 16 vCPUs (AMD EPYC, Intel Xeon).", "r²SCAN relaxation of the stack in our DFT code, 10 runs (232 atoms): 193 to 755 s each on 16 vCPUs (AMD EPYC, Intel Xeon)."]}